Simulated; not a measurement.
{"formula": "C15H12BrN3O", "space_group": "P-1", "property": "electric field gradients and quadrupole couplings", "method": {"name": "r²SCAN+rVV10", "program": "dft", "known_error": "In our tests on 74 crystals, 83 quadrupole couplings of various elements lay typically 10% from the measured ones, and within 25% four times in five, though small ones can be far off."}, "notes": ["The gradients are for atoms at rest. Vzz is the tensor's principal value of largest size. A coupling is the size of eQVzz/h, for the isotope's tabulated quadrupole moment Q (Stone, IAEA, INDC(NDS)-0833, 2021). A site's number counts its element's sites in the structure's order.", "Our tests had no ²H, and no ¹⁴N in a molecule. Where water or a CH₃, NH₃ or NH₄ group turns, a measured coupling is an average, and can be far smaller.", "The remaining notes are on the crystal's structure and ground state.", "In a crystal of molecules, the gap in r²SCAN+rVV10 was typically 35 to 45% narrower than by G₀W₀ in our tests."], "structure": {"cell": {"a": 7.042, "b": 8.054, "c": 12.043, "alpha": 101.63, "beta": 101.88, "gamma": 104.35}, "sites": [["C", "2i", 0.0283, 0.1686, 0.4283], ["C", "2i", 0.0756, 0.6337, 0.3932], ["C", "2i", 0.1298, 0.3921, 0.6068], ["C", "2i", 0.1776, 0.858, 0.5731], ["C", "2i", 0.1819, 0.0156, 0.2775], ["C", "2i", 0.1866, 0.2946, 0.5184], ["C", "2i", 0.2039, 0.1046, 0.179], ["C", "2i", 0.2101, 0.445, 0.9397], ["C", "2i", 0.2155, 0.338, 0.0166], ["C", "2i", 0.232, 0.7584, 0.4824], ["C", "2i", 0.2878, 0.6279, 0.986], ["C", "2i", 0.2979, 0.4126, 0.1379], ["C", "2i", 0.3055, 0.3035, 0.2234], ["C", "2i", 0.3756, 0.7059, 0.1056], ["C", "2i", 0.3799, 0.5974, 0.181], ["H", "2i", 0.055, 0.0769, 0.1176], ["H", "2i", 0.111, 0.5506, 0.3225], ["H", "2i", 0.1503, 0.3861, 0.8456], ["H", "2i", 0.1589, 0.1951, 0.9799], ["H", "2i", 0.1451, 0.8719, 0.2446], ["H", "2i", 0.2477, 0.4946, 0.6767], ["H", "2i", 0.2961, 0.0484, 0.128], ["H", "2i", 0.3229, 0.0624, 0.3479], ["H", "2i", 0.3442, 0.3215, 0.5172], ["H", "2i", 0.3901, 0.7768, 0.4834], ["H", "2i", 0.4448, 0.848, 0.1403], ["H", "2i", 0.4502, 0.6563, 0.2744], ["O", "2i", 0.3922, 0.3724, 0.3275], ["N", "2i", 0.0203, 0.05, 0.3279], ["N", "2i", 0.1752, 0.0411, 0.731], ["N", "2i", 0.2954, 0.9878, 0.6731], ["Br", "2i", 0.2789, 0.7782, 0.8832]], "relaxed_in": "r²SCAN+rVV10", "starting_structure": "a measured one from the Crystallography Open Database"}, "values": {"sites": {"C1": {"Vzz_1e21_V_per_m2": -2.74, "asymmetry": 0.04}, "C2": {"Vzz_1e21_V_per_m2": 2.66, "asymmetry": 0.07}, "C3": {"Vzz_1e21_V_per_m2": 3.07, "asymmetry": 0.07}, "C4": {"Vzz_1e21_V_per_m2": -1.99, "asymmetry": 0.51}, "C5": {"Vzz_1e21_V_per_m2": 3.55, "asymmetry": 0.37}, "C6": {"Vzz_1e21_V_per_m2": 2.34, "asymmetry": 0.52}, "C7": {"Vzz_1e21_V_per_m2": 0.64, "asymmetry": 0.37}, "C8": {"Vzz_1e21_V_per_m2": 2.62, "asymmetry": 0.23}, "C9": {"Vzz_1e21_V_per_m2": 3.19, "asymmetry": 0.07}, "C10": {"Vzz_1e21_V_per_m2": 2.55, "asymmetry": 0.31}, "C11": {"Vzz_1e21_V_per_m2": -3.72, "asymmetry": 0.44}, "C12": {"Vzz_1e21_V_per_m2": 2.27, "asymmetry": 0.37}, "C13": {"Vzz_1e21_V_per_m2": 4.91, "asymmetry": 0.11}, "C14": {"Vzz_1e21_V_per_m2": 2.78, "asymmetry": 0.28}, "C15": {"Vzz_1e21_V_per_m2": 3.54, "asymmetry": 0.08}, "H1": {"Vzz_1e21_V_per_m2": 2.73, "asymmetry": 0.05, "isotope": "2H", "quadrupole_coupling_size_MHz": 0.189, "highest_NQR_line_MHz": 0.144}, "H2": {"Vzz_1e21_V_per_m2": 2.91, "asymmetry": 0.07, "isotope": "2H", "quadrupole_coupling_size_MHz": 0.201, "highest_NQR_line_MHz": 0.154}, "H3": {"Vzz_1e21_V_per_m2": 2.86, "asymmetry": 0.07, "isotope": "2H", "quadrupole_coupling_size_MHz": 0.197, "highest_NQR_line_MHz": 0.152}, "H4": {"Vzz_1e21_V_per_m2": 2.9, "asymmetry": 0.06, "isotope": "2H", "quadrupole_coupling_size_MHz": 0.2, "highest_NQR_line_MHz": 0.153}, "H5": {"Vzz_1e21_V_per_m2": 2.73, "asymmetry": 0.07, "isotope": "2H", "quadrupole_coupling_size_MHz": 0.189, "highest_NQR_line_MHz": 0.145}, "H6": {"Vzz_1e21_V_per_m2": 2.88, "asymmetry": 0.05, "isotope": "2H", "quadrupole_coupling_size_MHz": 0.199, "highest_NQR_line_MHz": 0.152}, "H7": {"Vzz_1e21_V_per_m2": 2.71, "asymmetry": 0.04, "isotope": "2H", "quadrupole_coupling_size_MHz": 0.187, "highest_NQR_line_MHz": 0.142}, "H8": {"Vzz_1e21_V_per_m2": 2.75, "asymmetry": 0.08, "isotope": "2H", "quadrupole_coupling_size_MHz": 0.19, "highest_NQR_line_MHz": 0.146}, "H9": {"Vzz_1e21_V_per_m2": 2.93, "asymmetry": 0.06, "isotope": "2H", "quadrupole_coupling_size_MHz": 0.202, "highest_NQR_line_MHz": 0.155}, "H10": {"Vzz_1e21_V_per_m2": 2.94, "asymmetry": 0.07, "isotope": "2H", "quadrupole_coupling_size_MHz": 0.203, "highest_NQR_line_MHz": 0.156}, "H11": {"Vzz_1e21_V_per_m2": 2.87, "asymmetry": 0.05, "isotope": "2H", "quadrupole_coupling_size_MHz": 0.198, "highest_NQR_line_MHz": 0.151}, "H12": {"Vzz_1e21_V_per_m2": 2.85, "asymmetry": 0.02, "isotope": "2H", "quadrupole_coupling_size_MHz": 0.197, "highest_NQR_line_MHz": 0.149}, "O": {"Vzz_1e21_V_per_m2": -18.0, "asymmetry": 0.31, "isotope": "17O", "quadrupole_coupling_size_MHz": 11.1, "highest_NQR_line_MHz": 3.28}, "N1": {"Vzz_1e21_V_per_m2": -6.84, "asymmetry": 0.41, "isotope": "14N", "quadrupole_coupling_size_MHz": 3.38, "highest_NQR_line_MHz": 2.88}, "N2": {"Vzz_1e21_V_per_m2": -9.15, "asymmetry": 0.63, "isotope": "14N", "quadrupole_coupling_size_MHz": 4.52, "highest_NQR_line_MHz": 4.1}, "N3": {"Vzz_1e21_V_per_m2": -8.78, "asymmetry": 0.31, "isotope": "14N", "quadrupole_coupling_size_MHz": 4.34, "highest_NQR_line_MHz": 3.59}, "Br": {"Vzz_1e21_V_per_m2": 71.9, "asymmetry": 0.11, "Vzz_axis": "towards a neighbouring C", "isotope": "79Br", "quadrupole_coupling_size_MHz": 537, "highest_NQR_line_MHz": 269}}}, "ground_state": {"method": "r²SCAN+rVV10", "program": "dft", "energy_above_hull_meV_per_atom": 286, "magnetic_order": "none"}, "notes_on_the_results": {"notes": ["By Löwdin's projections, Br's p orbital along the axis of Vzz holds 1.20 electrons, and the two across it 1.93 each on average. These counts move charge from anions to cations, so they compare only between sites with like neighbours, and to about 0.03 electron. In our tests such counts followed large changes of a gradient, but not always those of about 10%.", "The remaining notes are on the crystal's structure and ground state.", "Its volume ends 7% smaller than in the measured structure from which it began. The calculation leaves out thermal and zero-point expansion."]}, "run_times": {"this_property": ["r²SCAN+rVV10 single point with electric field gradients (64 atoms, 72 k-points): 39 s on 16 vCPUs (Intel Xeon).", "r²SCAN+rVV10 single point (64 atoms, 72 k-points): 46 s on 16 vCPUs (Intel Xeon).", "Together these used 23 vCPU-minutes."]}}